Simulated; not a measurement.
{"subject": "A step of wet etching: the Si–Ge bond of Si(OH)F₂–GeH₃, attacked in water by HF, with 3 further water molecules", "context": "The cluster is a free molecule that stands for one site of SiGe, with no lattice to hold it. The etchant is met in dilute HF. Clusters and etchants are crossed systematically, so this needn't be a workable etch, and one step's rate isn't a film's etch rate.", "cluster_smiles": "O[Si:1](F)(F)[GeH3:2]", "etchant_smiles": "[FH:3]", "numbered_atoms": "1 is the centre, 2 leaves it, and 3 or an atom like it attacks. Protons on N, O, S and halogens are free to move, so the names are of the starting forms.", "total_charge": 0, "method": {"search": "A learned potential (OrbMol-v2), with a correction for the solvent that we fitted to DFT, searched at random for the complexes, intermediates and saddles, with protons passing directly or by way of the other molecules. It kept only paths on which the named etchant breaks the named bond, though a water may bind the centre too, and which leave the cluster's other bonds whole. So an attack by another of the molecules, on another bond or on a capping group may be faster. Most of that search ran on a quicker network that we taught to copy the potential, which then refined the lowest. All structures are closed shells, so no path by way of radicals, or of the solid's own electrons and holes, was searched.", "structures_and_vibrations": "B3LYP-D4 in PySCF, in a C-PCM continuum of water with SMD's radii (but at least 2 Å for metals), then converged the lowest candidates, followed each saddle downhill to both its ends by relaxations in short steps, and gave the vibrations, by differences of its forces. Its basis is def2-SVP on H to F, and def2-TZVP on heavier atoms without the main groups' f functions, with diffuse functions on N, chalcogens and halogens. Every structure, vibration and energy here is from DFT or beyond. ", "energies": "Final energies are single points by PySCF, in the def2-TZVPD basis with density fitting, in SMD's continuum of water at 25 °C, with SMD18's radii for Br and I and at least 2 Å for each metal. Elements past Kr have def2's scalar-relativistic core potentials, and there is no other relativity, no spin–orbit coupling and no counterpoise correction. The second continuum is C-PCM, with 1.2 times the van der Waals radii (1.32 Å for H, and at least 2.4 Å for metals) and no surface tensions. The values in a vacuum are on the same structures. There most ions with two or more negative charges don't bind their last electrons, which only the basis holds in. CCSD(T) is a composite estimate of its basis limit in a vacuum, with ωB97M-V's solvation energy added: Hartree–Fock in quadruple zeta, MP2's correlation extrapolated from triple and quadruple zeta (both by PySCF), and Psi4's DLPNO-CCSD(T) less its local MP2 in triple zeta, with its normal cut-offs, but for a tight one on pairs and looser ones on triples. The bases are jun-cc-pV(n+d)Z for H, B to F and Al to Cl, cc-pwCVnZ for the d block, and aug-cc-pwCVnZ less its highest diffuse shell for the heavier p block, with core potentials from Cu on. The d block's outer cores and the heavier p block's d shells are correlated, and other cores are frozen. On 14 small reactions of ours, the local approximation was 0.014 eV (0.6% of their mean size) from canonical CCSD(T) on average, and at most 0.04 eV (3%), and bound every complex a little too weakly.", "charges_and_bond_orders": "Charges, Wiberg's bond orders (both in intrinsic atomic orbitals) and frontier levels are ωB97M-V's in SMD. Atoms are numbered by their lines in that point's own structure, and angles are in degrees.", "free_energies": "A free energy adds to each method's energy the zero-point and thermal terms of a rigid rotor and harmonic oscillator, with Grimme's free-rotor entropy for soft modes, at 1 mol/L. Each state is the lowest arrangement that was found for it, with no symmetry number or entropy of conformers, so values are for one bond. Changes of conformer and of hydrogen bonds, the moves of protons away from an intermediate's centre or within the reactants' and products' complexes, and a metal's uptake of water are all taken to be fast.", "barriers_and_rates": "The barrier is the largest rise in free energy along the path, from the separate reactants, their complex, or any intermediate that is reached before that rise's top. B3LYP-D4, with estimated thermal terms, judges which minima off the path are so reached. But where such a minimum seemed deep enough to raise the barrier, and its way in lay within about 30 kJ/mol of that top, ωB97M-V at 25 °C settles it for all methods. Every method's barrier is along the path that is lowest by ωB97M-V, which needn't be its own lowest. Rates are Eyring's, with no tunnelling or recrossing. The continuum is that of pure water at 25 °C at every temperature, which is a rough stand-in for a hot or concentrated bath, and its own entropy is counted in the energy. Bringing molecules together costs a gas's entropy here, so a barrier from the separate reactants probably grows too fast with temperature, by roughly 15 kJ/mol in 100 K, and these rates give no reliable activation energy."}, "known_errors": "These calculations missed their check against measurements, in every method. On 31 measured rates of molecules in water, ωB97M-V's barriers are 13 kJ/mol (17%) off on average, which is over a hundredfold in rate. It orders 49 of 53 clearly different pairs of molecules' rates rightly, but its differences are about as far off as the measured ones are large. Against 19 etch rates of Si, Ge and their compounds, each taken as one site's barrier, it's 27 kJ/mol (30%) off, and orders only 16 of 21 clear pairs rightly, so it doesn't predict selectivities. Its 22 activation energies are 30 kJ/mol (51%) too low on average. No molecule tested an oxidation, fluoride's attack on Si, or any bond of Si or Ge but Si–O, and nothing tested HfO₂, ZrO₂, a low-k film or any III–V compound but AlN. For bonds of Ge, ωB97M-V rightly makes SiGe slower than Si in TMAH, but with a barrier 40 kJ/mol (46%) too high. That of Ge in H₂O₂ is 57 (83%) too high, which wrongly makes it slower than Si there, though it really etches far faster. In our own tests, three new searches in place of the one, with an earlier and less thorough way of following them up, moved 102 barriers by 4 kJ/mol (6%) on average, 13 of them by over 10, and by at most 26. Converging and vibrating the structures again in a triple-zeta basis on every atom moved 21 smaller cases' barriers by 1.2 kJ/mol (1.4%) on average, and by at most 4. The forces leave out the grid's response. Adding it, on a finer grid, moved 34 structures' free energies by 0.3 kJ/mol on average (0.4% of a typical barrier), and by at most 3.", "separate_reactants": {"about": "The zero of every level is the cluster alone at 1 mol/L, and the etchant together with its waters at 1 mol/L, each in the continuum.", "cluster": {"centre": "Si2", "centre's_charge": 1.66, "centre's_neighbours": [{"atoms": "Si2–Ge5", "group": "GeH₃, which leaves", "length_ang": 2.372, "bond_order": 0.93, "charge": 0.19}, {"atoms": "Si2–O1", "group": "OH", "length_ang": 1.623, "bond_order": 0.81, "charge": -0.9, "hydrogen_bonds_accepted": 0, "angle_from_the_leaving_atom": 111}, {"atoms": "Si2–F3", "group": "F", "length_ang": 1.617, "bond_order": 0.62, "charge": -0.59, "hydrogen_bonds_accepted": 0, "angle_from_the_leaving_atom": 112}, {"atoms": "Si2–F4", "group": "F", "length_ang": 1.617, "bond_order": 0.62, "charge": -0.59, "hydrogen_bonds_accepted": 0, "angle_from_the_leaving_atom": 112}], "highest_filled_eV": -10.792, "lowest_empty_eV": 0.798}, "etchant_with_its_waters": {"molecules": "HF + 3 H₂O", "highest_filled_eV": -11.694}}, "mechanism": "associative: the centre takes a new group, and the bond breaks afterwards", "lowest_path_found": [{"point": "the reactants' complex", "molecules": "GeSiH₄OF₂ + HF + 3 H₂O", "free_energy_at_25_C_kJ_per_mol": {"ωB97M-V": 22.7, "PBE0-D3(BJ)": 16.4, "r²SCAN-D4": 16.0, "LC-ωPBE-D3(BJ)": 21.2, "ωB97M-V in C-PCM": 26.6}, "energy_without_thermal_terms_by_ωB97M-V_kJ_per_mol": -30.6, "centre": "Si2", "centre's_charge": 1.67, "centre's_neighbours": [{"atoms": "Si2–Ge5", "group": "GeH₃, which leaves", "length_ang": 2.377, "bond_order": 0.92, "charge": 0.16}, {"atoms": "Si2–O1", "group": "OH", "length_ang": 1.618, "bond_order": 0.8, "charge": -0.91, "hydrogen_bonds_accepted": 1, "angle_from_the_leaving_atom": 117}, {"atoms": "Si2–F3", "group": "F", "length_ang": 1.618, "bond_order": 0.62, "charge": -0.59, "hydrogen_bonds_accepted": 0, "angle_from_the_leaving_atom": 110}, {"atoms": "Si2–F4", "group": "F", "length_ang": 1.614, "bond_order": 0.63, "charge": -0.58, "hydrogen_bonds_accepted": 0, "angle_from_the_leaving_atom": 111}]}, {"point": "saddle 1", "what": "Between the two ends of its descents, Si2–F6 forms, H16 moves from F6 to O8 and H17 moves from O8 to O7.", "unstable_mode_per_cm": "204i", "that_mode_mostly_changes": ["Si2–F6", "F6–H16", "O8–H16"], "free_energy_at_25_C_kJ_per_mol": {"ωB97M-V": 36.2, "PBE0-D3(BJ)": 37.3, "r²SCAN-D4": 29.3, "LC-ωPBE-D3(BJ)": 38.1, "ωB97M-V in C-PCM": 39.2}, "energy_without_thermal_terms_by_ωB97M-V_kJ_per_mol": -17.2, "centre": "Si2", "centre's_charge": 1.63, "centre's_neighbours": [{"atoms": "Si2–Ge5", "group": "GeH₃, which leaves", "length_ang": 2.372, "bond_order": 0.92, "charge": 0.19}, {"atoms": "Si2–O1", "group": "OH", "length_ang": 1.651, "bond_order": 0.74, "charge": -0.88, "hydrogen_bonds_accepted": 1, "angle_from_the_leaving_atom": 123}, {"atoms": "Si2–F3", "group": "F", "length_ang": 1.622, "bond_order": 0.62, "charge": -0.59, "hydrogen_bonds_accepted": 0, "angle_from_the_leaving_atom": 116}, {"atoms": "Si2–F4", "group": "F", "length_ang": 1.643, "bond_order": 0.57, "charge": -0.61, "hydrogen_bonds_accepted": 0, "angle_from_the_leaving_atom": 104}, {"atoms": "Si2–F6", "group": "F", "length_ang": 2.286, "bond_order": 0.17, "charge": -0.62, "hydrogen_bonds_accepted": 1, "angle_from_the_leaving_atom": 79}], "other_changing_bonds": [{"atoms": "F6–H16", "length_ang": 1.221, "bond_order": 0.34}, {"atoms": "O7–H17", "length_ang": 1.528, "bond_order": 0.19}, {"atoms": "O8–H16", "length_ang": 1.135, "bond_order": 0.49}, {"atoms": "O8–H17", "length_ang": 1.031, "bond_order": 0.64}]}, {"point": "intermediate 1", "what": "an adduct", "molecules": "GeSiH₄OF₃⁻ + H₃O⁺ + 2 H₂O", "free_energy_at_25_C_kJ_per_mol": {"ωB97M-V": 12.7, "PBE0-D3(BJ)": 13.3, "r²SCAN-D4": 6.8, "LC-ωPBE-D3(BJ)": 15.1, "ωB97M-V in C-PCM": 22.5}, "energy_without_thermal_terms_by_ωB97M-V_kJ_per_mol": -49.2, "centre": "Si2", "centre's_charge": 1.69, "centre's_neighbours": [{"atoms": "Si2–Ge5", "group": "GeH₃, which leaves", "length_ang": 2.392, "bond_order": 0.87, "charge": 0.12}, {"atoms": "Si2–O1", "group": "OH", "length_ang": 1.694, "bond_order": 0.66, "charge": -0.85, "hydrogen_bonds_accepted": 1, "angle_from_the_leaving_atom": 123}, {"atoms": "Si2–F3", "group": "F", "length_ang": 1.715, "bond_order": 0.49, "charge": -0.65, "hydrogen_bonds_accepted": 0, "angle_from_the_leaving_atom": 93}, {"atoms": "Si2–F4", "group": "F", "length_ang": 1.646, "bond_order": 0.59, "charge": -0.6, "hydrogen_bonds_accepted": 0, "angle_from_the_leaving_atom": 121}, {"atoms": "Si2–F6", "group": "F", "length_ang": 1.741, "bond_order": 0.45, "charge": -0.63, "hydrogen_bonds_accepted": 1, "angle_from_the_leaving_atom": 89}], "imaginary_modes_counted_as_real_per_cm": ["52i"]}, {"point": "saddle 2", "what": "Between the two ends of its descents, Si2–Ge5 breaks, H10 moves from O1 to Ge5 and H14 moves from O7 to O1.", "unstable_mode_per_cm": "152i", "that_mode_mostly_changes": ["Ge5–H10", "Si2–Ge5"], "free_energy_at_25_C_kJ_per_mol": {"ωB97M-V": 72.4, "PBE0-D3(BJ)": 74.8, "r²SCAN-D4": 65.2, "LC-ωPBE-D3(BJ)": 95.3, "ωB97M-V in C-PCM": 82.4}, "energy_without_thermal_terms_by_ωB97M-V_kJ_per_mol": 24.1, "centre": "Si2", "centre's_charge": 2.06, "centre's_neighbours": [{"atoms": "Si2–Ge5", "group": "GeH₃, which leaves", "length_ang": 3.261, "bond_order": 0.18, "charge": -0.34}, {"atoms": "Si2–O1", "group": "OH", "length_ang": 1.625, "bond_order": 0.76, "charge": -0.88, "hydrogen_bonds_accepted": 1, "angle_from_the_leaving_atom": 76}, {"atoms": "Si2–F3", "group": "F", "length_ang": 1.591, "bond_order": 0.65, "charge": -0.56, "hydrogen_bonds_accepted": 0, "angle_from_the_leaving_atom": 82}, {"atoms": "Si2–F4", "group": "F", "length_ang": 1.593, "bond_order": 0.65, "charge": -0.56, "hydrogen_bonds_accepted": 0, "angle_from_the_leaving_atom": 76}, {"atoms": "Si2–F6", "group": "F", "length_ang": 1.603, "bond_order": 0.63, "charge": -0.58, "hydrogen_bonds_accepted": 0, "angle_from_the_leaving_atom": 176}], "other_changing_bonds": [{"atoms": "Ge5–H10", "length_ang": 2.534, "bond_order": 0.07}]}, {"point": "the products' complex", "molecules": "SiHOF₃ + GeH₄ + 3 H₂O", "free_energy_at_25_C_kJ_per_mol": {"ωB97M-V": -83.4, "PBE0-D3(BJ)": -70.3, "r²SCAN-D4": -85.2, "LC-ωPBE-D3(BJ)": -73.8, "ωB97M-V in C-PCM": -82.2}, "energy_without_thermal_terms_by_ωB97M-V_kJ_per_mol": -121.8, "centre": "Si2", "centre's_charge": 2.12, "centre's_neighbours": [{"atoms": "Si2–Ge5", "group": "GeH₄, which leaves", "length_ang": 4.301, "bond_order": 0, "charge": 0.39}, {"atoms": "Si2–O1", "group": "OH", "length_ang": 1.572, "bond_order": 0.9, "charge": -0.94, "hydrogen_bonds_accepted": 0}, {"atoms": "Si2–F3", "group": "F", "length_ang": 1.591, "bond_order": 0.65, "charge": -0.57, "hydrogen_bonds_accepted": 0}, {"atoms": "Si2–F4", "group": "F", "length_ang": 1.598, "bond_order": 0.63, "charge": -0.56, "hydrogen_bonds_accepted": 1}, {"atoms": "Si2–F6", "group": "F", "length_ang": 1.589, "bond_order": 0.65, "charge": -0.57, "hydrogen_bonds_accepted": 0}], "imaginary_modes_counted_as_real_per_cm": ["69i", "19i"]}], "barrier": {"at_25_C_kJ_per_mol": {"ωB97M-V": 72.4, "PBE0-D3(BJ)": 74.8, "r²SCAN-D4": 65.2, "LC-ωPBE-D3(BJ)": 95.3, "ωB97M-V in C-PCM": 82.4}, "range_over_the_methods_kJ_per_mol": 30.1, "that_range_as_percent_of_ωB97M-V's_barrier": 42, "by_ωB97M-V_it_runs": "from the separate reactants to saddle 2", "its_parts_by_ωB97M-V_kJ_per_mol": {"energy_in_a_vacuum": 82.0, "the_continuum": -57.9, "zero_point_energy": 2.4, "thermal_enthalpy": 2.3, "minus_T_times_entropy": 43.7}, "the_same_rise_by_the_structures'_B3LYP-D4_kJ_per_mol": 92.5}, "rates": [{"celsius": 25, "barrier_by_ωB97M-V_kJ_per_mol": 72.4, "log10_of_the_rate_per_second_with_1_mol_per_L_of_etchant": {"ωB97M-V": 0.1, "PBE0-D3(BJ)": -0.3, "r²SCAN-D4": 1.4, "LC-ωPBE-D3(BJ)": -3.9, "ωB97M-V in C-PCM": -1.6}, "log10_of_the_dilute_rate_constant_from_the_separate_reactants_by_ωB97M-V_L_per_mol_s": 0.1}, {"celsius": 80, "barrier_by_ωB97M-V_kJ_per_mol": 81.7, "log10_of_the_rate_per_second_with_1_mol_per_L_of_etchant": {"ωB97M-V": 0.8, "PBE0-D3(BJ)": 0.4, "r²SCAN-D4": 1.9, "LC-ωPBE-D3(BJ)": -2.6, "ωB97M-V in C-PCM": -0.7}}], "net_reaction": {"about": "That bond's reaction with the neutral reagent, between separate molecules in the continuum with no explicit water, each at 1 mol/L but for water, which is pure. Against eight measured equilibria, ωB97M-V's net reactions are 28 kJ/mol (109%) too favourable for the four in which HF replaces a borate's OH, and 6 (47%) off on average for the rest. Against the NBS tables (Wagman et al., J. Phys. Chem. Ref. Data 11, Suppl. 2, 1982), ωB97M-V in SMD hydrates a lone HF 14 kJ/mol (43%) too weakly, and a water 4 kJ/mol (16%) too strongly, which by itself makes the side with HF too high.", "smiles": "F + O[Si](F)(F)[GeH3] >> O[Si](F)(F)F + [GeH4]", "free_energy_at_25_C_kJ_per_mol": {"ωB97M-V": -127.9, "PBE0-D3(BJ)": -114.1, "r²SCAN-D4": -132.4, "LC-ωPBE-D3(BJ)": -117.6, "CCSD(T)": -130.4, "ωB97M-V in C-PCM": -132.1}, "energy_without_thermal_terms_by_ωB97M-V_kJ_per_mol": -120.4}, "other_saddles_or_held_points": {"about": "These are the structures' own B3LYP-D4 energies, with no thermal terms, above the reactants' complex. None is on the paths above.", "list": [{"between": ["an adduct", "an adduct"], "is_a_saddle": true, "energy_kJ_per_mol": 67.3, "changing_bonds_ang": ["O–H 1.07", "O–H 1.42", "O–H 2.36"]}, {"between": ["the products' complex", "an adduct"], "is_a_saddle": true, "energy_kJ_per_mol": 104.8, "changing_bonds_ang": ["Si–Ge 3.40", "Ge–H 2.49", "O–H 1.38", "O–H 1.08"]}]}, "starts_in_the_search": 7824, "series": ["Si–GeH₃, with OH or F on the centre, in which what changes is the number of F groups on the centre", "Si(OH)F₂–GeH₃ with each etchant"], "structures_ang": {"the separate cluster": ["O -0.766 1.639 -0.743", "Si 0.452 0.703 -0.219", "F 1.569 0.578 -1.382", "F 1.257 1.480 0.949", "Ge -0.346 -1.411 0.504", "H -0.629 2.544 -1.069", "H 0.843 -2.242 1.009", "H -1.022 -2.110 -0.685", "H -1.358 -1.182 1.636"], "the reactants' complex": ["O -1.002 -1.344 0.246", "Si 0.468 -2.016 0.309", "F 0.414 -3.480 -0.377", "F 0.710 -2.352 1.869", "Ge 2.268 -0.756 -0.598", "F -0.410 2.357 -1.337", "O -1.523 0.598 2.191", "O 0.212 2.232 0.978", "O -1.718 0.031 -1.832", "H -1.290 -0.834 -0.585", "H 3.479 -1.678 -0.813", "H 2.638 0.364 0.388", "H 1.818 -0.150 -1.936", "H -0.131 2.299 -0.341", "H -2.437 0.921 2.163", "H -1.492 -0.153 1.559", "H -0.441 1.646 1.461", "H 1.073 1.790 1.061", "H -1.239 0.886 -1.745", "H -1.397 -0.361 -2.659"], "saddle 1": ["O -0.478 -0.516 -1.536", "Si -1.468 0.220 -0.439", "F -1.072 -0.156 1.089", "F -2.745 -0.802 -0.593", "Ge -2.416 2.366 -0.788", "F 0.378 1.551 -0.231", "O 2.221 -1.675 1.359", "O 2.030 0.876 1.308", "O 0.775 -2.867 -0.600", "H 0.343 -0.026 -1.708", "H -3.930 2.252 -1.057", "H -1.745 3.035 -1.999", "H -2.196 3.240 0.459", "H 0.263 -2.130 -0.997", "H 1.698 -2.132 0.646", "H 1.224 1.200 0.577", "H 2.102 -0.152 1.321", "H 1.770 1.156 2.202", "H 0.107 -3.476 -0.249", "H 3.138 -1.963 1.235"], "intermediate 1": ["O 1.864 -0.169 -0.269", "Si 0.978 0.075 -1.692", "F 1.997 1.380 -2.141", "F 1.500 -0.781 -2.997", "Ge -0.993 1.427 -1.796", "F -0.017 -1.284 -1.251", "O 0.690 -0.673 1.967", "O -0.843 -2.495 1.023", "O -0.785 1.417 2.268", "H 2.604 0.449 -0.158", "H -1.930 0.965 -2.938", "H -1.827 1.296 -0.496", "H -0.726 2.934 -2.009", "H 1.210 -0.472 1.110", "H 0.092 0.143 2.130", "H 0.069 -1.450 1.712", "H -0.515 -3.404 1.110", "H -0.632 -2.224 0.103", "H -1.506 1.302 2.909", "H -1.229 1.563 1.414"], "saddle 2": ["O 1.156 -0.467 -1.289", "Si -0.133 0.194 -2.026", "F -0.708 -0.518 -3.327", "F -1.317 0.756 -1.120", "Ge -1.354 -2.473 -0.602", "F 0.487 1.547 -2.624", "O 1.656 0.670 1.171", "O -0.217 -0.502 2.414", "O 0.969 3.101 0.824", "H 0.894 -1.358 -0.954", "H -1.613 -2.337 0.975", "H -1.192 -4.055 -0.588", "H -2.893 -2.454 -0.999", "H 1.664 0.257 0.270", "H 0.882 0.202 1.690", "H 1.392 1.660 1.033", "H -0.899 0.124 2.708", "H -0.686 -1.130 1.823", "H 0.233 3.153 0.192", "H 1.680 3.631 0.428"], "the products' complex": ["O 2.005 0.272 -1.613", "Si 0.746 0.157 -2.547", "F 0.242 -1.326 -2.824", "F -0.540 0.948 -2.025", "Ge -1.721 -1.688 0.454", "F 1.074 0.777 -3.973", "O 2.341 -0.333 0.815", "O 0.429 0.749 2.364", "O -1.183 2.119 0.612", "H -0.252 -1.488 0.053", "H -2.618 -0.763 -0.384", "H -1.889 -1.356 1.948", "H -2.122 -3.154 0.206", "H 1.647 0.073 1.408", "H 3.190 0.019 1.125", "H 2.111 0.022 -0.613", "H -0.178 1.233 1.752", "H -0.108 0.021 2.713", "H -2.123 1.975 0.802", "H -1.053 1.743 -0.275"]}, "run_times": ["search by a learned potential (OrbMol-v2) plus a model of solvation, 2 runs (11 to 20 atoms): 238 to 1,445 s each on 16 vCPUs (AMD EPYC).", "convergence of saddles, with the descents to their ends, by B3LYP-D4 in C-PCM water, in PySCF, 7 runs (20 atoms): 294 to 1,422 s each on 8 vCPUs (AMD EPYC, Intel Xeon).", "relaxation of the lowest candidates by B3LYP-D4 in C-PCM water, in PySCF, 4 runs (20 atoms): 176 to 289 s each on 8 vCPUs (AMD EPYC, Intel Xeon).", "vibrations by B3LYP-D4 in C-PCM water, in PySCF, 6 runs (20 atoms): 320 to 501 s each on 16 vCPUs (AMD EPYC, Intel Xeon).", "def2-TZVPD single points in PySCF, in four functionals in SMD water, and in ωB97M-V also in C-PCM and a vacuum, 14 runs (2 to 20 atoms): 11 to 572 s each on 4 vCPUs (AMD EPYC, Intel Xeon).", "search by a learned potential (OrbMol-v2) plus a model of solvation, 4 runs (2 to 9 atoms): 11 to 170 s each on 4 vCPUs (AMD EPYC).", "relaxation of the lowest candidates by B3LYP-D4 in C-PCM water, in PySCF, 5 runs (2 to 11 atoms): 12 to 117 s each on 4 vCPUs (AMD EPYC, Intel Xeon).", "vibrations by B3LYP-D4 in C-PCM water, in PySCF, 5 runs (2 to 11 atoms): 7 to 113 s each on 4 vCPUs (AMD EPYC)."]}